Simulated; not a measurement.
{"formula": "Mg2MoO4", "space_group": "P4_122", "property": "Raman spectrum", "method": {"name": "harmonic modes at Γ, from force constants by displacements in r²SCAN+U", "program": "The DFT code, with our own scripts for the modes and their symmetries", "known_error": "In our tests on 11 magnets with a gap, ten of them with a U, half of 62 measured Raman lines were met within 1.2%, and nine in ten within 3.8%."}, "notes": ["Only a few kinds of bond are examined in naming a mode's motion, so it may also stretch others.", "Scattering by magnons is left out.", "The remaining notes are on the crystal's structure and ground state.", "The gap in r²SCAN+U may be too narrow, but a U on Mo or W can also open a gap in a crystal that is really a metal.", "r²SCAN+U can choose the wrong magnetic order, or give one to a crystal that really has none."], "caution": "The crystal's structure or ground state is in some doubt; see the notes after the results.", "values": {"lines_allowed_by_symmetry": 50, "strongest_line_cm-1": null, "strongest_line_percent_of_area": null, "strongest_line_efficiency_1e-9_per_cm_per_sr": null, "total_efficiency_1e-9_per_cm_per_sr": null, "lines": [{"frequency_cm-1": 123, "symmetry": "B1", "kinetic_energy_and_motion": "Mo 78%"}, {"frequency_cm-1": 127, "symmetry": "A1", "kinetic_energy_and_motion": "Mo 55%, Mg 23%, O 23%"}, {"frequency_cm-1": 127, "symmetry": "B2", "kinetic_energy_and_motion": "Mo 59%, O 27%"}, {"frequency_cm-1": 159, "symmetry": "E", "kinetic_energy_and_motion": "Mo 73%, Mg 15%"}, {"frequency_cm-1": 176, "symmetry": "E", "kinetic_energy_and_motion": "Mo 71%, O 18%"}, {"frequency_cm-1": 179, "symmetry": "B1", "kinetic_energy_and_motion": "Mg 67%, O 33%"}, {"frequency_cm-1": 191, "symmetry": "B2", "kinetic_energy_and_motion": "Mo 67%, O 20%"}, {"frequency_cm-1": 229, "symmetry": "E", "kinetic_energy_and_motion": "Mg 56%, O 22%, Mo 21%"}, {"frequency_cm-1": 249, "symmetry": "B2", "kinetic_energy_and_motion": "Mg 51%, O 47%"}, {"frequency_cm-1": 252, "symmetry": "E", "kinetic_energy_and_motion": "Mg 66%, O 28%"}, {"frequency_cm-1": 264, "symmetry": "A1", "kinetic_energy_and_motion": "Mg 56%, Mo 31%"}, {"frequency_cm-1": 268, "symmetry": "E", "kinetic_energy_and_motion": "O 49%, Mg 47%"}, {"frequency_cm-1": 269, "symmetry": "B1", "kinetic_energy_and_motion": "Mg 60%, O 40%"}, {"frequency_cm-1": 286, "symmetry": "E", "kinetic_energy_and_motion": "Mg 60%, O 38%"}, {"frequency_cm-1": 290, "symmetry": "B2", "kinetic_energy_and_motion": "Mg 56%, Mo 24%, O 20%"}, {"frequency_cm-1": 341, "symmetry": "E", "kinetic_energy_and_motion": "O 69%, Mg 28%"}, {"frequency_cm-1": 342, "symmetry": "A1", "kinetic_energy_and_motion": "O 87%"}, {"frequency_cm-1": 345, "symmetry": "B2", "kinetic_energy_and_motion": "O 58%, Mg 29%; stretches Mg–O"}, {"frequency_cm-1": 348, "symmetry": "E", "kinetic_energy_and_motion": "O 69%, Mo 18%"}, {"frequency_cm-1": 355, "symmetry": "B1", "kinetic_energy_and_motion": "Mg 70%, O 27%"}, {"frequency_cm-1": 365, "symmetry": "B2", "kinetic_energy_and_motion": "O 58%, Mg 36%; stretches Mg–O"}, {"frequency_cm-1": 366, "symmetry": "E", "kinetic_energy_and_motion": "Mg 55%, O 41%; stretches Mg–O"}, {"frequency_cm-1": 375, "symmetry": "A1", "kinetic_energy_and_motion": "Mg 75%, O 21%"}, {"frequency_cm-1": 384, "symmetry": "E", "kinetic_energy_and_motion": "O 59%, Mg 39%; stretches Mg–O"}, {"frequency_cm-1": 396, "symmetry": "B1", "kinetic_energy_and_motion": "O 66%, Mg 34%; stretches Mg–O"}, {"frequency_cm-1": 411, "symmetry": "E", "kinetic_energy_and_motion": "Mg 51%, O 42%"}, {"frequency_cm-1": 423, "symmetry": "E", "kinetic_energy_and_motion": "Mg 51%, O 49%; stretches Mg–O"}, {"frequency_cm-1": 425, "symmetry": "A1", "kinetic_energy_and_motion": "O 86%; stretches Mg–O"}, {"frequency_cm-1": 438, "symmetry": "E", "kinetic_energy_and_motion": "O 91%; stretches Mo–O"}, {"frequency_cm-1": 442, "symmetry": "B2", "kinetic_energy_and_motion": "O 60%, Mg 40%; stretches Mg–O"}, {"frequency_cm-1": 455, "symmetry": "B1", "kinetic_energy_and_motion": "O 78%"}, {"frequency_cm-1": 456, "symmetry": "E", "kinetic_energy_and_motion": "O 74%, Mg 20%; stretches Mg–O"}, {"frequency_cm-1": 459, "symmetry": "B2", "kinetic_energy_and_motion": "O 73%, Mg 21%"}, {"frequency_cm-1": 473, "symmetry": "B1", "kinetic_energy_and_motion": "O 80%, Mg 20%; stretches Mg–O"}, {"frequency_cm-1": 475, "symmetry": "B2", "kinetic_energy_and_motion": "O 61%, Mg 24%"}, {"frequency_cm-1": 476, "symmetry": "A1", "kinetic_energy_and_motion": "O 97%; stretches Mo–O"}, {"frequency_cm-1": 514, "symmetry": "E", "kinetic_energy_and_motion": "O 83%; stretches Mg–O"}, {"frequency_cm-1": 534, "symmetry": "A1", "kinetic_energy_and_motion": "O 85%; stretches Mg–O"}, {"frequency_cm-1": 536, "symmetry": "B1", "kinetic_energy_and_motion": "O 78%, Mg 16%; stretches Mg–O"}, {"frequency_cm-1": 547, "symmetry": "B2", "kinetic_energy_and_motion": "O 86%; stretches Mg–O and Mo–O"}, {"frequency_cm-1": 551, "symmetry": "E", "kinetic_energy_and_motion": "O 86%; stretches Mg–O"}, {"frequency_cm-1": 566, "symmetry": "E", "kinetic_energy_and_motion": "O 79%; stretches Mo–O and Mg–O"}, {"frequency_cm-1": 573, "symmetry": "B1", "kinetic_energy_and_motion": "O 89%; stretches Mo–O and Mg–O"}, {"frequency_cm-1": 578, "symmetry": "E", "kinetic_energy_and_motion": "O 81%; stretches Mo–O and Mg–O"}, {"frequency_cm-1": 591, "symmetry": "A1", "kinetic_energy_and_motion": "O 91%; stretches Mo–O and Mg–O"}, {"frequency_cm-1": 608, "symmetry": "B2", "kinetic_energy_and_motion": "O 89%; stretches Mg–O and Mo–O"}, {"frequency_cm-1": 633, "symmetry": "E", "kinetic_energy_and_motion": "O 85%; stretches Mg–O and Mo–O"}, {"frequency_cm-1": 658, "symmetry": "B1", "kinetic_energy_and_motion": "O 97%; stretches Mo–O"}, {"frequency_cm-1": 685, "symmetry": "E", "kinetic_energy_and_motion": "O 95%; stretches Mo–O"}, {"frequency_cm-1": 700, "symmetry": "A1", "kinetic_energy_and_motion": "O 97%; stretches Mo–O"}], "optical_modes_by_where_symmetry_allows_them": {"Raman": "9A1 + 10B1 + 11B2", "infrared": "11A2", "Raman and infrared": "20E"}}, "structure": {"cell": {"a": 6.028, "c": 8.674}, "sites": [["Mg", "4a", 0, 0.2456, 0], ["Mg", "4c", 0.2453, 0.2453, 0.375], ["Mo", "4b", 0.5, 0.2466, 0], ["O", "8d", 0.0225, 0.2581, 0.7582], ["O", "8d", 0.2546, 0.4842, 0.9939]], "relaxed_in": "r²SCAN+U (U = 2.7 eV on Mo)", "starting_structure": "a calculated one from the Alexandria database"}, "ground_state": {"method": "r²SCAN+U", "program": "dft", "energy_above_hull_meV_per_atom": 30, "magnetic_order": "antiferromagnetic"}, "notes_on_the_results": {"notes": ["The lines' areas aren't calculated. The DFT code gives a magnet's only in a GGA, and in PBEsol without a U this one has no gap, or almost none.", "A separate calculation of its harmonic spectrum, by frozen waves, found no imaginary mode at its own wavevectors.", "The remaining notes are on the crystal's structure and ground state.", "A U works against bonds between atoms of Mo or W, and favours moments in their place. In this crystal, atoms of Mo or W have moments, and their polyhedra share edges or faces. Not all such neighbours really bond. But if these do, their moments, their couplings and the gap may be false, and a form with shorter bonds may be more stable. An oxide may also seem much more stable than it is: of 36 with such moments, the U lowered the energy above the hull in 28, and by over 100 meV per atom in 11."]}, "run_times": {"this_property": ["r²SCAN+U finite-difference Γ-point phonons with their ground state (56 atoms, 36 k-points, spin-polarised): 2.4 h on 16 vCPUs (AMD EPYC).", "PBEsol single point (56 atoms, 3×3×3 k-mesh, spin-polarised): 9 s on 16 vCPUs (AMD EPYC).", "Together these used 38 vCPU-hours."]}}